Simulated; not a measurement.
{"formula": "KCoF3", "space_group": "Pm-3m", "property": "the optical frequencies, with the atoms that move in each", "method": {"name": "lattice dynamics at Γ, starting from the crystal as relaxed in LAK", "program": "VASP 6.6.1", "run_in": "LAK", "as_run": ["VASP calculated the vibrations at Γ from displacements in LAK, for the relaxed crystal, in its magnetic order and averaged over that order's domains."], "in_general": "The harmonic frequencies at the zone centre of the primitive cell are calculated in the ground state's own method and magnetic order, for a metal or an insulator. They leave out the longitudinal shift, anharmonicity and the rest of the zone, so they can't show that a crystal is stable. Against 15 or more crystals' measurements, r²SCAN's and HSE06's highest frequency was typically 2 or 3% off, more if soft. Our DFT code gives the force constants, or VASP the forces on displaced atoms, from which our own scripts take them. The scripts impose the crystal's symmetry and the acoustic sum rule, and find the modes."}, "notes": ["VASP calculated the vibrations at Γ from displacements in LAK, for the relaxed crystal, in its magnetic order and averaged over that order's domains."], "values": {"lowest_optical_vibration_at_Γ_in_cm⁻¹": 127, "highest_vibration_at_Γ_without_the_longitudinal_shift_in_cm⁻¹": 453}, "structure": {"cell": {"a": 4.071}, "sites": [["K", "1a", 0, 0, 0], ["Co", "1b", 0.5, 0.5, 0.5], ["F", "3c", 0, 0.5, 0.5]], "relaxed_in": "LAK", "starting_structure": "a measured one from the Crystallography Open Database"}, "notes_on_the_results": {"notes": ["Optical vibrations at Γ in cm⁻¹, each with the element that has the largest share of its kinetic energy: 127 (×3, 75% K), 162 (×3, 100% F), 214 (×3, 64% F), 453 (×3, 84% F). In a polar crystal these are the transverse frequencies.", "Each element's frequency in cm⁻¹, if one of its atoms moved in every primitive cell, all in step, with the other atoms held, as a root mean square over sites and directions: K 110, Co 226 and F 277. The root mean square of all the frequencies at Γ, with the three acoustic ones as zero, is 242 cm⁻¹."]}, "run_times": {"this_calculation": ["VASP, LAK forces in one displaced cell for Γ phonons, 8 runs (10 atoms, 5×5×5 k-mesh, spin-polarised): 5.8 to 18 min each on 16 vCPUs, summing to 84 min."]}}